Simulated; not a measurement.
{"formula": "Rb2UO2Cl4·2H2O", "space_group": "P-1", "property": "Bader charges", "method": {"name": "r²SCAN, with Bader's analysis of the density", "program": "our DFT code", "known_error": "In our tests on over 100 crystals, our DFT code's and VASP's mean charges of an element differed by 0.01 e in the median, and by about 0.3 e at most, in perchlorates, where our DFT code's match a calculation with all the electrons."}, "notes": ["Sites are numbered by element in the order of the structure's list, and are given only where an element's atoms differ by 0.05 e or more.", "A Bader charge is not an oxidation state: in a salt it's usually smaller, and in an alloy it also counts how the atoms share the space.", "Our own script averages the atoms' charges, and gives any maximum of the density on a bond between two like atoms of a non-metal or metalloid to those atoms.", "The values leave out spin–orbit coupling.", "The remaining notes are on the crystal's structure and ground state.", "Where empty 5f levels set the gap, that in r²SCAN can be far narrower than a hybrid functional's, and we haven't tested it against measurement.", "With spin–orbit coupling a gap in r²SCAN is usually too narrow, so it needn't be nearer the real one than the gap without."], "structure": {"cell": {"a": 6.834, "b": 6.916, "c": 7.444, "alpha": 91.94, "beta": 100.98, "gamma": 118.91}, "sites": [["Rb", "2i", 0.4301, 0.7588, 0.2571], ["U", "1a", 0, 0, 0], ["O", "2i", 0.2497, 0.9836, 0.9882], ["O", "2i", 0.2502, 0.7701, 0.5767], ["H", "2i", 0.1017, 0.7586, 0.5691], ["H", "2i", 0.2536, 0.6684, 0.6615], ["Cl", "2i", 0.1692, 0.3831, 0.8588], ["Cl", "2i", 0.2074, 0.2236, 0.3431]], "relaxed_in": "r²SCAN", "starting_structure": "a measured one from the Crystallography Open Database"}, "values": {"mean_charges_e": {"Rb": 0.89, "U": 2.88, "O": -1.08, "H": 0.59, "Cl": -0.68}, "charges_of_unlike_sites_e": {"O1": -0.94, "O2": -1.21}, "mean_basin_volumes_Å3": {"Rb": 27.1, "U": 16.1, "O": 19.3, "H": 2.7, "Cl": 35.2}}, "ground_state": {"method": "r²SCAN", "program": "our DFT code", "energy_above_hull_meV_per_atom": 0, "magnetic_order": "none"}, "run_times": {"this_property": ["Our DFT code, r²SCAN single point with Bader charges (15 atoms, 140 k-points): 14 s on 16 vCPUs (AMD EPYC)."]}}